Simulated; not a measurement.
{"formula": "Ag3PTe4", "space_group": "Pmn2_1", "property": "Seebeck coefficient against doping and temperature", "of": {"carriers": "electrons"}, "method": {"name": "Boltzmann equation at a constant relaxation time, on HSE06's bands with spin–orbit coupling, as our own script fitted them to its levels and r²SCAN's", "program": "The DFT code and BoltzTraP2 26.3.1", "known_error": "In our tests on five undoped semimetals at 300 K, it had the wrong sign in two, and missed the measured coefficients by 8 to 79 μV/K, while it gave another, Fe₂VAl, a false gap of about 1 eV. In later tests with the DFT code on ScAs and WSi₂, whose bands overlap by over 1 eV, it had the right signs, and missed their small coefficients by up to 7 μV/K. In our tests on 16 doped crystals with gaps under 1 eV in r²SCAN, it missed 66 measured coefficients by 20 μV/K in the median, and nine in ten by under 70. Our checks add no k-points between the lines that a note describes, so a value can occasionally be off by several times what they show, above all where many bands cross near an edge, as in a supercell."}, "notes": ["The undoped values hang on the gap, and the coefficient above all on the assumption that electrons and holes have the same relaxation time. At 300 K they hold only for a perfect crystal, since a real one's defects can outnumber so few carriers.", "Each mass is that of one parabolic band with as many electrons and the same conductivity or Seebeck coefficient. Those are of the electrons alone, and count the undoped crystal's own among them.", "The values without an axis are for grains of all orientations side by side.", "While one sign of carrier conducts, the coefficient depends on how the relaxation time changes with energy, and not on its length. The second set of values has scattering in proportion to the density of states, which in doped crystals missed measurements by more, nearly always falling short, and sometimes had the wrong sign.", "Doping only moves the Fermi level in the static crystal's bands, which is crude at 10²¹ per cm³. Phonon drag and polarons are left out, and whether the crystal can be so doped or so heated isn't calculated.", "The remaining notes are on the crystal's structure and ground state.", "The ground state's two gaps alone don't show whether spin–orbit coupling has inverted the bands.", "r²SCAN+rVV10 puts Cu's and Ag's filled d levels too high, so such a compound's gap is typically 0.6 to 1.1 eV too narrow, and can close.", "With spin–orbit coupling a gap in r²SCAN+rVV10 is usually too narrow, unless the bands are inverted, so it needn't be nearer the real one than the gap without."], "structure": {"cell": {"a": 8.651, "b": 7.583, "c": 7.243}, "sites": [["Ag", "2a", 0, 0.1494, 0], ["Ag", "4b", 0.2335, 0.3052, 0.4507], ["P", "2a", 0, 0.819, 0.4723], ["Te", "2a", 0, 0.1173, 0.6102], ["Te", "2a", 0, 0.8065, 0.1286], ["Te", "4b", 0.2344, 0.6547, 0.5783]], "relaxed_in": "r²SCAN+rVV10", "starting_structure": "a calculated one from the Open Quantum Materials Database"}, "values": {"net_doping_per_cm3": [1e+18, 1e+19, 1e+20, 1e+21], "seebeck_coefficient_microvolt_per_K": {"300 K": [-295, -180, -108, -38], "600 K": [-505, -340, -192, -72], "900 K": [-85, -383, -250, -96]}, "seebeck_coefficient_with_scattering_by_density_of_states_microvolt_per_K": {"300 K": [-176, -15, 29, -5], "600 K": [-331, -148, 1, 2], "900 K": [null, -217, -67, 6]}, "seebeck_coefficient_by_axis_microvolt_per_K": {"a": {"300 K": [null, -191, -119, -46], "600 K": [-518, -360, -209, -82], "900 K": [-48, -392, -266, -105]}, "b": {"300 K": [-284, -162, -80, -22], "600 K": [-470, -299, -151, -45], "900 K": [-44, -338, -208, -67]}, "c": {"300 K": [-295, -182, -114, -30], "600 K": [-518, -344, -196, -65], "900 K": [-210, -403, -251, -93]}}, "conductivity_over_relaxation_time_1e18_per_ohm_m_s": {"300 K": [0.15, 1.0, 5.8, 29], "600 K": [0.066, 0.6, 4.6, 26], "900 K": [0.18, 0.43, 3.6, 23]}, "conductivity_over_relaxation_time_by_axis_1e18_per_ohm_m_s": {"a": {"300 K": [null, 1.3, 8.1, 50], "600 K": [0.09, 0.83, 6.8, 45], "900 K": [0.29, 0.65, 5.5, 40]}, "b": {"300 K": [0.15, 0.97, 4.5, 12], "600 K": [0.052, 0.47, 3.1, 11], "900 K": [0.12, 0.28, 2.1, 9.7]}, "c": {"300 K": [0.12, 0.85, 4.8, 25], "600 K": [0.055, 0.5, 4.0, 23], "900 K": [0.12, 0.36, 3.0, 20]}}, "undoped_seebeck_coefficient_microvolt_per_K": {"300 K": null, "600 K": -3, "900 K": 31}, "undoped_seebeck_coefficient_with_scattering_by_density_of_states_microvolt_per_K": {"300 K": null, "600 K": null, "900 K": null}, "undoped_seebeck_coefficient_by_axis_microvolt_per_K": {"a": {"300 K": null, "600 K": 97, "900 K": 67}, "b": {"300 K": -510, "600 K": -61, "900 K": 67}, "c": {"300 K": -552, "600 K": -199, "900 K": -101}}, "undoped_conductivity_over_relaxation_time_1e18_per_ohm_m_s": {"300 K": 3.1e-05, "600 K": 0.016, "900 K": 0.18}, "undoped_conductivity_over_relaxation_time_by_axis_1e18_per_ohm_m_s": {"a": {"300 K": 4.7e-05, "600 K": 0.026, "900 K": 0.3}, "b": {"300 K": 2.5e-05, "600 K": 0.011, "900 K": 0.12}, "c": {"300 K": 2e-05, "600 K": 0.0099, "900 K": 0.12}}, "undoped_carriers_of_each_sign_per_cm3": {"300 K": 120000000000000.0, "600 K": 1.2e+17, "900 K": 1.9e+18}, "fermi_level_above_the_conduction_band_bottom_eV": {"300 K": [-0.01, 0.06, 0.16, 0.33], "600 K": [-0.14, -0.02, 0.11, 0.31], "900 K": [-0.25, -0.14, 0.04, 0.28]}, "conductivity_mass_in_electron_masses": {"300 K": [0.19, 0.27, 0.49, 0.97], "600 K": [0.44, 0.47, 0.61, 1.1], "900 K": [0.7, 0.71, 0.79, 1.2]}, "seebeck_mass_in_electron_masses": {"300 K": [0.21, 0.37, 0.85, 1.3], "600 K": [0.64, 0.7, 0.97, 1.2], "900 K": [0.94, 0.96, 1.1, 1.1]}, "highest_power_factor_over_relaxation_time_1e10_W_per_m_K2_s": {"300 K": 7.7, "600 K": 20, "900 K": 28}, "doping_at_that_power_factor_per_cm3": {"300 K": 3e+20, "600 K": 3e+20, "900 K": 4e+20}, "seebeck_coefficient_at_that_power_factor_microvolt_per_K": {"300 K": -79, "600 K": -134, "900 K": -163}, "with_a_coefficient_of_at_least_100_microvolt_per_K": {"highest_power_factor_over_relaxation_time_1e10_W_per_m_K2_s": {"300 K": 7.0}, "doping_at_that_power_factor_per_cm3": {"300 K": 1e+20}, "seebeck_coefficient_at_that_power_factor_microvolt_per_K": {"300 K": -101}}, "gap_of_these_bands_eV": 0.52}, "ground_state": {"method": "r²SCAN+rVV10", "program": "dft", "energy_above_hull_meV_per_atom": 83, "magnetic_order": "none"}, "notes_on_the_results": {"notes": ["The bands are r²SCAN's, corrected by a fit to HSE06's own levels at 47 k-points. Near the edges the fit misses a point that is left out of it by about 8 meV, on average.", "The bands have a gap of 0.52 eV, against a gap of 0.08 eV in r²SCAN with spin–orbit coupling. HSE06 was made self-consistent on a thin k-mesh, which can widen a narrow gap by about 0.05 eV.", "Within 0.3 eV of their bottom, the conduction bands have minima at Γ (one valley), at a point near k = (0, 0.02, 0.38) (2 valleys, 0.09 eV higher) and at the zone-boundary point k = (0, 0, 0.5) (one valley, in one spin–orbit branch, 0.15 eV higher). Here k is in the reciprocal axes of the conventional cell. Valleys with a barrier of under 15 meV between them count as one. Where the coupling parts the spins, a valley that is named for a point may lie beside it. Where two bands cross, the interpolation can make the crossing look like a valley.", "The sums count the calculated bands' states within 1.2 eV of the band edges, with BoltzTraP2's limit on the Fermi function's argument (fd._FD_XMAX) set to 60. For the second set, our script finds the mean squared velocity at each energy in bins of 0.005 meV, on up to eight randomly shifted k-meshes.", "BoltzTraP2 interpolated the bands from 681 k-points that symmetry leaves distinct, and misses further points near the edges by about 2 meV. The crystal's lattice planes lie up to 8.7 Å apart, so each k-point near a band edge was put on a line of 12 across the zone, at right angles to those planes. As a check, the sums were repeated with lines of half as many, and with a Fourier series that is smoother from one line to the next, each time with other random shifts. That changes the given tables of Seebeck coefficients and conductivities by 5% or less, with a coefficient's size taken as at least 86 μV/K and at most 500. Any that it changes by over 5%, or doesn't give, is null, as is an axis's coefficient wherever its conductivity is. So is any mass or power factor that rests on one, or itself changes by over 10%, or whose best doping isn't settled.", "The undoped crystal's own electrons and holes change the coefficient by 10 μV/K or more up to 10¹⁸ per cm³ at 600 K and up to 10¹⁹ at 900 K, and the second set's often at heavier doping and lower temperature too. Those values hang on the gap, and on giving electrons and holes the same relaxation time.", "The highest power factor is sought among the dopings of 10¹⁷ to 10²¹ per cm³ that give the coefficient the carriers' own sign, and leave the Fermi level within 0.5 eV of the gap. At 300 K its coefficient is under 100 μV/K in size, so the carriers' own conduction of heat would leave a poor thermoelectric."]}, "run_times": {"this_property": ["r²SCAN single point, 2 runs (16 atoms): 11 s (24 k-points) and 36 s (96 k-points) on 4 vCPUs (AMD EPYC).", "r²SCAN single point with band energies, 4 runs (16 atoms, 48 k-points): from 21 s (bands at 1 k-point) to 2.2 min (bands at 74 k-points) on 4 vCPUs, summing to 3.8 min.", "r²SCAN+SOC single point with band energies, 17 runs (16 atoms, 48 k-points): from 33 s (bands at 5 k-points) to 5.2 min (bands at 59 k-points) on 16 vCPUs, summing to 43 min.", "Gaussian-process model of a hybrid's correction to the bands, 4 runs: 1 to 2 s each on 4 vCPUs (AMD EPYC), summing to 7 s.", "HSE06+SOC single point with band energies, 7 runs (16 atoms, 8 k-points, bands at 6 k-points, light settings): 3.7 to 5.2 min each on 32 vCPUs (AMD EPYC), summing to 31 min.", "BoltzTraP2, band interpolation and Boltzmann transport, 3 runs (16 atoms, 16 bands): from 11 s to 22 s (both of those: 681 irreducible k-points) on 4 vCPUs (AMD EPYC), summing to 50 s.", "BoltzTraP2, band interpolation and search for valleys (16 atoms, 16 bands, 157 irreducible k-points): 6 s on 4 vCPUs (AMD EPYC).", "Together these used 29 vCPU-hours."]}}